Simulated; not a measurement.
{"formula": "Ca3Ce2ZrN6", "space_group": "C2/m", "property": "phonon spectrum", "method": {"name": "harmonic phonons by finite displacements in r²SCAN", "program": "The DFT code for the forces and phonopy 4.13 for the interpolation, with our own scripts for the force constants and sums", "known_error": "In our tests of r²SCAN on insulators without moments, the highest optical frequency at Γ, without any longitudinal shift, was typically 1.3% from the measured one (91 crystals) and the entropy at 298 K 1.2% (62), with nine in ten within about 6 and 4%, but one soft polar mode was 30% too low."}, "notes": ["The force constants are from frozen waves at 6 distinct wavevectors, on a superlattice that is at least 12 Å across.", "The LO–TO splitting is from Born charges and ε∞ found by perturbation theory with r²SCAN.", "The optical frequencies at Γ are without the shift of the longitudinal modes.", "The sums over the modes are given whether or not the crystal survives to each temperature, and leave out anharmonicity and thermal expansion.", "An instability between the calculated wavevectors could be missed, as could a weak one to a uniform strain.", "The Debye temperature is that of a Debye spectrum with the same mean frequency, and can lie far from the usual one, which rests on the sound waves.", "The dispersion's lines are in the reciprocal axes of the conventional cell, and run from Γ up to the wave that doubles the primitive cell. A point with * is interpolated, which is least sure for the lowest branches, and can make a real mode imaginary. At ζ = 0 the longitudinal modes have their shift for that direction.", "Wavevectors q are in the reciprocal axes of the conventional cell. After ≡ comes the shortest equivalent one.", "The remaining notes are on the crystal's structure and ground state.", "The gap in r²SCAN is typically 20 to 30% too narrow, by our tests."], "structure": {"cell": {"a": 6.028, "b": 10.447, "c": 6.002, "beta": 109.53}, "sites": [["Ca", "2a", 0, 0, 0], ["Ca", "4g", 0, 0.337, 0], ["Ce", "4h", 0, 0.167, 0.5], ["Zr", "2d", 0, 0.5, 0.5], ["N", "4i", 0.2535, 0, 0.7178], ["N", "8j", 0.2325, 0.3406, 0.7197]], "relaxed_in": "r²SCAN", "starting_structure": "a calculated one from the Alexandria database"}, "values": {"has_imaginary_modes": false, "highest_frequency_cm-1": 567, "optical_frequencies_at_gamma_cm-1": [117, 121, 138, 140, 172, 178, 184, 195, 202, 225, 229, 236, 242, 245, 250, 252, 263, 307, 310, 320, 323, 346, 357, 359, 371, 377, 395, 405, 408, 417, 513, 528, 548], "highest_longitudinal_frequency_at_gamma_cm-1": 561, "frequencies_at_zone_boundary_cm-1": {"q = (0, 0, 1/2)": [74, 75, 117, 121, 129, 130, 154, 179, 182, 186, 197, 206, 234, 236, 244, 247, 249, 250, 255, 271, 306, 310, 312, 345, 350, 354, 358, 376, 384, 396, 408, 419, 513, 529, 547, 567], "q = (1, 0, 0) ≡ (0, 1, 0)": [87, 96, 110, 119, 126, 128, 161, 178, 184, 189, 194, 194, 214, 220, 222, 243, 263, 265, 276, 286, 299, 306, 317, 324, 328, 340, 346, 355, 368, 399, 428, 458, 488, 559, 559, 561], "q = (1/2, 1/2, 0)": [99, 100, 117, 124, 131, 133, 164, 171, 178, 189, 190, 214, 222, 224, 232, 254, 259, 262, 265, 286, 295, 299, 317, 321, 330, 342, 364, 371, 379, 392, 427, 474, 488, 536, 554, 557], "q = (1/2, 1/2, 1/2)": [107, 110, 116, 121, 125, 128, 159, 163, 180, 182, 186, 196, 220, 226, 229, 249, 256, 258, 273, 292, 294, 303, 317, 319, 332, 338, 341, 344, 346, 378, 426, 486, 498, 544, 550, 560], "q = (1, 0, 1/2) ≡ (0, 1, 1/2)": [114, 121, 123, 128, 131, 135, 151, 161, 174, 176, 185, 224, 232, 233, 239, 251, 255, 258, 265, 283, 292, 302, 316, 317, 322, 331, 332, 360, 375, 398, 424, 488, 508, 534, 539, 547]}, "dispersion_cm-1": {"(ζ, 0, 0)": {"ζ = 0": [0, 0, 0, 117, 123, 140, 146, 172, 184, 192, 195, 220, 225, 236, 239, 242, 249, 252, 263, 307, 309, 320, 323, 346, 357, 359, 371, 377, 379, 405, 408, 417, 513, 528, 548, 559], "ζ = 1/2*": [92, 92, 118, 121, 136, 136, 161, 172, 179, 180, 206, 207, 219, 238, 240, 251, 253, 260, 265, 291, 295, 300, 309, 318, 330, 343, 353, 374, 382, 386, 442, 464, 490, 538, 546, 565], "ζ = 1": [87, 96, 110, 119, 126, 128, 161, 178, 184, 189, 194, 194, 214, 220, 222, 243, 263, 265, 276, 286, 299, 306, 317, 324, 328, 340, 346, 355, 368, 399, 428, 458, 488, 559, 559, 561]}, "(0, ζ, 0)": {"ζ = 0": [0, 0, 0, 117, 121, 138, 148, 178, 184, 195, 200, 201, 229, 236, 242, 245, 249, 252, 263, 307, 310, 320, 323, 346, 357, 359, 368, 377, 395, 404, 405, 408, 513, 528, 548, 561], "ζ = 1/2*": [53, 66, 109, 110, 116, 147, 155, 163, 171, 190, 205, 208, 208, 212, 235, 249, 256, 269, 280, 292, 305, 319, 325, 332, 335, 355, 361, 371, 374, 397, 411, 418, 526, 539, 547, 562], "ζ = 1": [87, 96, 110, 119, 126, 128, 161, 178, 184, 189, 194, 194, 214, 220, 222, 243, 263, 265, 276, 286, 299, 306, 317, 324, 328, 340, 346, 355, 368, 399, 428, 458, 488, 559, 559, 561]}, "(0, 0, ζ)": {"ζ = 0": [0, 0, 0, 117, 121, 138, 140, 172, 178, 184, 195, 202, 225, 236, 240, 242, 246, 249, 252, 307, 310, 320, 323, 346, 351, 359, 371, 375, 377, 401, 408, 417, 513, 528, 548, 553], "ζ = 1/4*": [51, 51, 98, 117, 125, 135, 137, 177, 179, 187, 187, 216, 216, 240, 244, 244, 245, 248, 254, 294, 312, 315, 315, 344, 345, 359, 366, 375, 390, 390, 413, 414, 513, 529, 547, 561], "ζ = 1/2": [74, 75, 117, 121, 129, 130, 154, 179, 182, 186, 197, 206, 234, 236, 244, 247, 249, 250, 255, 271, 306, 310, 312, 345, 350, 354, 358, 376, 384, 396, 408, 419, 513, 529, 547, 567]}}, "density_of_states": {"bin_width_cm-1": 40, "percent_of_modes": [0, 1, 8, 10, 11, 10, 12, 12, 12, 7, 3, 2, 2, 8, 1]}, "mean_frequency_cm-1": 283, "mean_frequency_by_element_cm-1": {"Ca": 218, "Ce": 159, "Zr": 184, "N": 374}, "debye_temperature_of_the_mean_frequency_K": 544, "widest_gap_cm-1": 0, "zero_point_energy_meV_per_atom": 52.7, "vibrational_free_energy_meV_per_atom": {"50 K": 53, "100 K": 51, "200 K": 41, "298 K": 22, "600 K": -74, "1000 K": -260}, "vibrational_entropy_J_per_K_mol_atoms": {"50 K": 1.0, "100 K": 5.0, "200 K": 14.4, "298 K": 22.2, "600 K": 38.0, "1000 K": 50.4}, "isochoric_heat_capacity_J_per_K_mol_atoms": {"50 K": 2.8, "100 K": 9.3, "200 K": 17.6, "298 K": 21.0, "600 K": 23.8, "1000 K": 24.5}, "isochoric_specific_heat_at_298_K_J_per_g_K": 0.438, "mean_on_site_force_constant_N_per_m": {"Ca": 122, "Ce": 255, "Zr": 229, "N": 125}, "rms_displacement_along_one_axis_at_298_K_Å": {"Ca": 0.075, "Ce": 0.06, "Zr": 0.066, "N": 0.079}, "rms_displacement_along_one_axis_at_0_K_Å": {"Ca": 0.046, "Ce": 0.03, "Zr": 0.035, "N": 0.06}, "rms_displacement_by_axis_at_298_K_Å": {"Ca": {"a": 0.077, "b": 0.077, "c": 0.071}, "Ce": {"a": 0.056, "b": 0.057, "c": 0.065}, "Zr": {"a": 0.062, "b": 0.063, "c": 0.071}, "N": {"a": 0.081, "b": 0.081, "c": 0.077}}}, "ground_state": {"method": "r²SCAN", "program": "dft", "energy_above_hull_meV_per_atom": 9, "magnetic_order": "none"}, "notes_on_the_results": {"notes": ["The zone's boundary is listed only where a wave doubles the cell. The softest mode there has 70% of its kinetic energy on Ce and 26% on Zr, and moves the atoms mostly along b.", "The spectrum has no gap wider than 6 cm⁻¹."]}, "run_times": {"this_property": ["r²SCAN single point (12 atoms, 192 k-points): 35 s on 4 vCPUs (Intel Xeon).", "r²SCAN single point, 99 runs: from 8 s (12 atoms, 192 k-points) to 2.5 min (24 atoms, 96 k-points) on 16 vCPUs, summing to 61 min.", "r²SCAN DFPT permittivity and Born charges with their ground state (12 atoms, 100 k-points, 144-point k-mesh for the field's response in a reduced basis, 640-point k-mesh for the sum of the electric susceptibility): 4.0 min on 16 vCPUs (Intel Xeon).", "phonopy, phonon spectrum and thermal properties from given force constants (12 atoms): 5 s on 4 vCPUs (AMD EPYC).", "phonopy, phonon density of states from given force constants (12 atoms): 3 s on 4 vCPUs (AMD EPYC).", "phonopy, phonon dispersion from given force constants (12 atoms): 1 s on 4 vCPUs (AMD EPYC).", "Together these used 17 vCPU-hours."]}}